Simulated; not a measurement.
{"formula": "KTl2PaF8", "space_group": "I-4m2", "property": "refractive index and optical absorption", "method": {"name": "r²SCAN by independent particles, moved to HSE06's gap, without excitons, local fields, phonons or spin–orbit coupling", "program": "dft", "known_error": "In our tests on 54 crystals with direct gaps over 1.2 eV, it missed the refractive index measured below the gap by 3% on average, while Abbe numbers were about a quarter too high, and absorption near the edge was often only half the measured."}, "notes": ["If p, d or f levels of Tl and Pa form a band edge, spin–orbit coupling mixes them, which can brighten a weak or forbidden transition, though not one that parity forbids. r²SCAN misplaces the f levels of Pa, so the transitions from or to them are unreliable.", "The onsets share the error of HSE06's gap. In our three tests on gaps that end in an empty f level, HSE06 without spin–orbit coupling lay 0 to 1.1 eV above the measured optical gap.", "In our tests on five halides of Tl or Pb, HSE06's gap with the coupling was 0.4 to 1.0 eV narrower than the measured one.", "Coordinates of k are in the reciprocal axes of the conventional cell.", "The remaining notes are on the crystal's structure and ground state.", "Few compounds of Pa have been made, so a missing competing phase is likelier than usual.", "Where empty 5f levels set the gap, that in r²SCAN can be far narrower than a hybrid functional's, and we haven't tested it against measurement.", "With spin–orbit coupling a gap in r²SCAN is usually too narrow, so it needn't be nearer the real one than the gap without."], "caution": "Some of these results are doubtful; see the notes after them.", "structure": {"cell": {"a": 6.147, "c": 11.868}, "sites": [["K", "2a", 0, 0, 0], ["Tl", "2b", 0, 0, 0.5], ["Tl", "2c", 0, 0.5, 0.25], ["Pa", "2d", 0, 0.5, 0.75], ["F", "16j", 0.2054, 0.2893, 0.8581]], "relaxed_in": "r²SCAN", "starting_structure": "a calculated one from the Alexandria database"}, "values": {"refractive_index_at_long_wavelengths": 1.68, "electronic_permittivity": 2.81, "refractive_index_at_589_nm": 1.71, "refractive_index_at_589_nm_by_polarisation": {"across c": 1.71, "along c": 1.7}, "birefringence_at_long_wavelengths": 0.006, "birefringence_at_589_nm": 0.007, "abbe_number": 31, "onset_of_direct_absorption_at_1_per_μm_eV": 4.6, "onset_above_band_gap_eV": 0.04, "onset_of_direct_absorption_at_10_per_μm_eV": 4.65, "direct_absorption_at_589_nm_per_μm": 0, "efficiency_of_an_ideal_solar_cell_0.5_μm_thick_by_direct_absorption_percent": 0.0}, "ground_state": {"method": "r²SCAN", "program": "dft", "energy_above_hull_meV_per_atom": 6, "magnetic_order": "none"}, "notes_on_the_results": {"notes": ["Every transition is moved up by 1.05 eV, which makes the least direct gap 4.60 eV, as in HSE06. The band gap in HSE06 is 4.56 eV, and without phonons nothing is absorbed between the two.", "The transition across r²SCAN's least direct gap, at the zone-boundary point k = (0.5, 0.5, 0.5), is weak: its Kane energy 2|p|²/m is 0.23 eV, as a mean over polarisations (0.21 across c and 0.27 along c). That is summed over the 3 transitions within about 0.03 eV of the lowest. The first transition at that point whose mean Kane energy is 1 eV or more lies 2.47 eV higher. But absorption is strong just above that gap, so the transition across the least direct gap doesn't describe the edge.", "Up to 12 eV, the mean ε₂, smoothed by 0.1 eV, has 5 peaks, of which the lowest in energy and the most prominent are 2.1 at 4.8 eV, 3.2 at 7.0 eV, 3.7 at 8.3 eV and 4.3 at 9.7 eV.", "Spin–orbit coupling, which is left out, narrows the least direct gap by 0.21 eV, and may move the onsets by as much."]}, "run_times": {"this_property": ["HSE06 single point with band energies (12 atoms, 3×3×3 k-mesh, bands at 4 k-points): 41 s on 16 vCPUs (Intel Xeon).", "r²SCAN single point with independent-particle optics (12 atoms, 75 k-points, 109 bands, k·p interpolation between the k-points): 51 s on 4 vCPUs (Intel Xeon).", "r²SCAN single point with independent-particle optics (12 atoms, 75 k-points, 1 k-point for the optics, 37 empty bands): 20 s on 4 vCPUs (Intel Xeon).", "Together these used 16 vCPU-minutes."]}}